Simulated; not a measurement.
{"formula": "MgB12", "space_group": "Fm-3m", "property": "effective masses", "method": {"name": "r²SCAN without spin–orbit coupling or phonons, as the bare bands' conductivity masses, averaged over each edge's carriers at 300 K", "program": "The DFT code and BoltzTraP2 26.3.1"}, "notes": ["The distance to the next band is the least at one k-point, among the states within 0.1 eV of the edge."], "caution": "Some of these results are doubtful; see the notes after them.", "structure": {"cell": {"a": 7.421}, "sites": [["Mg", "4a", 0, 0, 0], ["B", "48i", 0.5, 0.1687, 0.1687]], "relaxed_in": "r²SCAN", "starting_structure": "a calculated one from the Open Quantum Materials Database"}, "values": {"electron_mass_mₑ": 0.25, "electron_density_of_states_mass_mₑ": 1.2, "effective_density_of_conduction_states_at_300_K_per_cm3": 3.1e+19, "conduction_bottom_at": "X", "distance_to_the_next_conduction_band_eV": 0.0, "hole_mass_mₑ": 0.39, "hole_density_of_states_mass_mₑ": 0.61, "effective_density_of_valence_states_at_300_K_per_cm3": 1.2e+19, "valence_top_at": "Γ", "distance_to_the_next_valence_band_eV": 0.0}, "ground_state": {"method": "r²SCAN", "program": "dft", "energy_above_hull_meV_per_atom": 90, "magnetic_order": "none"}, "notes_on_the_results": {"notes": ["Two bands meet at the conduction bottom.", "Two bands meet at the valence top.", "The gap of these bands, 0.56 eV, is well under HSE06's with spin–orbit coupling, 1.04, so a light band's mass is probably too light.", "The remaining notes are on the crystal's structure and ground state.", "At its size, the gap in r²SCAN is typically 20 to 40% too narrow, by our tests, and can be under half the real one."], "on_the_method": {"known_error": "These bands' gap is far from HSE06's, which our tests don't cover, and a light band's mass can then be off by a factor of two or more."}}, "run_times": {"this_property": ["r²SCAN single point with band energies, 2 runs (13 atoms, 6×6×6 k-mesh): 5 s (bands at 29 k-points) and 8 s (bands at 109 k-points) on 4 vCPUs (AMD EPYC).", "r²SCAN single point with band energies, 4 runs (13 atoms, 6×6×6 k-mesh): from 5 s (bands at 252 k-points) to 9 s (bands at 320 k-points) on 16 vCPUs (AMD EPYC), summing to 25 s.", "BoltzTraP2, band interpolation and Boltzmann transport (13 atoms, 4 bands, 566 irreducible k-points): 28 s on 4 vCPUs (AMD EPYC).", "Together these used 9.4 vCPU-minutes."]}}